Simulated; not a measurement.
{"formula": "BaMnAsO6", "space_group": "P312", "property": "relaxed structure and formation energy", "method": {"name": "r²SCAN+U (U = 1.7 eV on Mn)", "program": "dft", "known_error": "On oxides and halides with a U in our tests, it missed measured formation enthalpies by 0.03 eV per atom and volumes by 1% on average. Its competing phases and elements may have used any of our builds. Put on one zero, their energies agreed within 0.13 meV per atom in nine of ten, but about one magnetic run in fifty ended in another state."}, "notes": ["A learned potential took the relaxation's first steps, and DFT finished it. No distortion of lower symmetry was looked for, except any that an order of spins or orbitals brings, so the crystal may be unstable against one.", "The hull is built from a list of measured and predicted phases of these elements, in the same method. Most of those were relaxed by a learned potential and then loosely by DFT, which in a few left the potential's cell as it was.", "The energies of the metals with a U, and of O₂, F₂ and Cl₂, each have a shift that is fitted to measured formation enthalpies.", "The formation energy is relative to bcc Ba, Mn's fitted energy, black As (not its usual form) and O₂'s fitted energy.", "Our list of phases has no other structure of this formula, so none was compared.", "r²SCAN+U can choose the wrong magnetic order, or give one to a crystal that really has none."], "caution": "Some of these results are doubtful; see the notes after them.", "values": {"formation_energy_eV_per_atom": -1.941, "energy_above_hull_meV_per_atom": 121, "band_gap_eV": 0.0, "states_at_fermi_level_per_eV_per_atom": 0.14, "unenhanced_sommerfeld_coefficient_mJ_per_K2_per_mol_of_atoms": 0.34, "density_g_per_cm3": 4.9, "volume_Å3_per_atom": 13.68, "magnetic_order": "ferromagnetic", "kind_of_order_is_decided_in_this_method": true, "net_moment_μB_per_formula_unit": 2.0, "dimensions_of_bonding": 3, "is_polar": false, "nearest_neighbours_Å": {"As–O": 1.83, "Mn–O": 1.88, "Ba–O": 2.68}, "neighbours": {"Ba": "6 O at 2.68 Å [BaO₆ octahedron, angles 77 to 104°; 6 more O at 3.54 Å]", "Mn": "6 O at 1.88 Å [MnO₆ octahedron, angles 78 to 101°]", "As": "6 O at 1.83 Å [AsO₆ octahedron, angles 81 to 101°]", "O": "1 As at 1.83 Å, 1 Mn at 1.88 Å (As–O–Mn 101°) and 1 Ba at 2.68 Å"}, "lowest_mixture_of_other_formulas": [{"formula": "Ba2As2O7", "space_group": "P-1", "share_of_atoms": 0.611, "formation_energy_eV_per_atom": -2.374, "structure_is_from": "the Materials Project"}, {"formula": "MnO2", "space_group": "P4_2/mnm", "share_of_atoms": 0.333, "formation_energy_eV_per_atom": -1.836, "structure_is_from": "the Materials Project"}, {"formula": "O2", "share_of_atoms": 0.056}], "energy_above_that_mixture_meV_per_atom": 121}, "structure": {"cell": {"a": 4.936, "c": 5.832}, "sites": [["Ba", "1a", 0, 0, 0], ["Mn", "1d", "1/3", "2/3", 0.5], ["As", "1f", "2/3", "1/3", 0.5], ["O", "6l", 0.394, 0.0072, 0.3193]], "relaxed_in": "r²SCAN+U (U = 1.7 eV on Mn)", "before_relaxation": {"source": "a calculated one from the Alexandria database", "space_group": "P312", "cell": {"a": 5.031, "c": 5.879}, "sites": [["Ba", "1a", 0, 0, 0], ["Mn", "1d", "1/3", "2/3", 0.5], ["As", "1f", "2/3", "1/3", 0.5], ["O", "6l", 0.3947, 0.0084, 0.3171]]}}, "notes_on_the_results": {"notes": ["The states at the Fermi level are averaged over about 0.1 eV. Its bands overlap so little that this average may be what gives it most of them, so they and the Sommerfeld coefficient are only rough.", "Through its 6 O, Ba shares corners with 6 Mn and 6 As. Through its 6 O, Mn shares edges with 3 As, and corners with 6 Ba. Through its 6 O, As shares edges with 3 Mn, and corners with 6 Ba.", "The Mn ions lie on a symmetry axis and, by a rough count from the net moment, may have their d level partly filled, and no run started from a Jahn–Teller distortion that alternates from ion to ion. So r²SCAN+U could have missed a gap that needs such a distortion, or an order of the orbitals or charges.", "Occupations of the d shells' natural orbitals, out of 1 for each spin, with U = 1.7 eV on Mn: Mn, majority 0.99, 0.91 × 2, 0.52 × 2 and minority 0.35 × 2, 0.16 × 2, 0.11.", "The electrons with a U may settle in several states, and this is the lowest that a search found in this cell.", "It has no gap, as the valence and conduction bands overlap, by at least 0.07 eV.", "The crystal comes out as a metal with its U, which suits insulators: a U favours moments, and an order of charges or orbitals that would open a gap can be missed."]}, "run_times": {"relaxation_and_ground_state": ["The learned potential PET-OMat, first guess at the structure, which DFT may not use (9 atoms): 9 s on 4 vCPUs (AMD EPYC).", "r²SCAN+U single point, 19 runs (9 atoms): from 8 s (4×4×4 k-mesh, spin-polarised, light settings) to 23 s (288 k-points, spin-polarised, light settings) on 4 vCPUs (AMD EPYC), summing to 5.2 min.", "r²SCAN+U single point, 10 runs (spin-polarised): from 11 s (18 atoms, 147 k-points, light settings) to 50 s (36 atoms, 72 k-points, light settings) on 16 vCPUs (AMD EPYC), summing to 3.8 min.", "r²SCAN+U search for the lowest filling of the orbitals, 2 runs (9 atoms, 3×3×3 k-mesh, spin-polarised, light settings): 10 s each on 4 vCPUs (AMD EPYC).", "r²SCAN+U relaxation (9 atoms, 448 k-points, spin-polarised, 6 steps): 20 s on 16 vCPUs (AMD EPYC).", "r²SCAN+U single point with band energies, 4 runs (9 atoms, 10×10×10 k-mesh, spin-polarised): from 15 s (bands at 6 k-points) to 33 s (bands at 790 k-points) on 16 vCPUs (AMD EPYC), summing to 86 s.", "Together these used 1.9 vCPU-hours."]}}